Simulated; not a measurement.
{"formula": "C12H10Li2O6", "space_group": "C2/c", "property": "lattice thermal conductivity", "of": {"temperature_K": 600}, "method": {"name": "the phonons' Boltzmann equation with three-phonon, four-phonon and isotope scattering, and wave-like tunnelling between branches, on forces from r²SCAN+rVV10", "program": "The DFT code, phono3py 4.13 and FourPhonon 1.3, with our own scripts for the force constants", "known_error": "In our tests near 300 K, some in PBEsol, crystals that were too anharmonic for this method or had imaginary modes came out at 0.3 to 4 times the measured value."}, "notes": ["An element's sites are numbered in the order in which the structure lists them.", "Wavevectors q are in the reciprocal axes of the conventional cell.", "The remaining notes are on the crystal's structure and ground state.", "The gap in r²SCAN+rVV10 is typically 20 to 30% too narrow, by our tests."], "caution": "Some of these results are doubtful; see the notes after them.", "values": {"conductivity_W_per_m_K": null}, "structure": {"cell": {"a": 23.39, "b": 6.6, "c": 7.466, "beta": 91.17}, "sites": [["Li", "8f", 0.0316, 0.1888, 0.4018], ["H", "8f", 0.0587, 0.4623, 0.6408], ["H", "8f", 0.0619, 0.2401, 0.7136], ["H", "8f", 0.1423, 0.3242, 0.3298], ["H", "8f", 0.1584, 0.1277, 0.7851], ["H", "8f", 0.2469, 0.3748, 0.3544], ["C", "8f", 0.0813, 0.1859, 0.0398], ["C", "8f", 0.1442, 0.2225, 0.054], ["C", "8f", 0.1692, 0.2952, 0.2161], ["C", "8f", 0.1779, 0.1827, 0.9087], ["C", "8f", 0.2272, 0.3233, 0.2298], ["C", "8f", 0.2374, 0.2143, 0.918], ["O", "8f", 0.0495, 0.2633, 0.1577], ["O", "8f", 0.0638, 0.3217, 0.6049], ["O", "8f", 0.0615, 0.0826, 0.911]], "relaxed_in": "r²SCAN+rVV10", "starting_structure": "a measured one from the Crystallography Open Database"}, "ground_state": {"method": "r²SCAN+rVV10", "program": "dft", "energy_above_hull_meV_per_atom": 117, "magnetic_order": "none"}, "notes_on_the_results": {"notes": ["The conductivity isn't settled, since the calculation gives its phonons a mean width of 30.9% of their frequencies, counting none as over 100%, which is too wide for the method, whose limit is 8%. That width may be the method's error, since the crystal has stiff bonds, with phonons up to 3586 cm⁻¹, and where such bonds swing, as in a molecular ion, this method can overstate four-phonon scattering. Without four-phonon scattering, whose calculated rates are unsure once they are so high, the mean width would be 5.6%. The fitted force constants give no imaginary phonon.", "The mesh of phonons is too coarse for it. The solution itself came to 5.44 W/(m K), as a mean over directions. That and the figures below may be far off, and count as no values. In our tests, crystals that were too anharmonic mostly came out at 0.4 to 0.9 times their measured conductivities, but CuI at 4 times. The force constants were fitted to the forces in 70 randomly displaced supercells, with Born charges found by perturbation theory with r²SCAN.", "By direction, the solution came to 3.73 W/(m K) along a, 3.54 along b and 9.02 along c.", "The heat capacity is 2.87 MJ/(m³ K). In displacements as large as classical thermal motion's, the cubic forces are 18% of the harmonic ones. The strongest bonds set that figure, which says little of a loosely held atom. Over all the modes, most of which carry little heat, the phonons' widths are on average 30.9% of their frequencies, and would be 5.6% without four-phonon scattering. Four-phonon collisions make 51% of the scattering of those that carry the heat.", "Half of the heat is carried by phonons below 51 cm⁻¹, and nine tenths below 327, in a spectrum that reaches 3586 and whose widest gap runs from 1671 to 3159. Half is carried by free paths of over 1.2 nm, in modes that hold 0.67% of the heat capacity. Half is carried by phonons that are faster than 2.3 km/s, and half by those that live longer than 0.44 ps. These medians follow whichever modes still carry the heat, so more scattering can raise them. Those figures are of the mean over directions. In the worst one, half of the heat is carried by modes that hold 0.51% of the heat capacity, and the carriers' velocities have a median component that way of 1.5 km/s, and their lifetimes a median of 0.42 ps. In the best, those are 0.15%, 2.0 km/s and 0.85 ps.", "By frequency, in steps of 50 cm⁻¹ from zero, the shares of the heat are 49, 23, 7, 5, 3, 2, 3, 3 and 3%, with 3% above 450. By branch, counted from the lowest at each wavevector, the first 6 carry 22, 25, 5, 6, 2 and 3%, and the other 174 together 37%.", "These are the 8 modes with the largest shares of the heat on this mesh of 90 wavevectors, each with its number of equivalent wavevectors, its frequency, speed and lifetime, and their joint share: branch 2 at q = (0, 1/5, 1/3), ×4, 40 cm⁻¹, 5.3 km/s, 0.85 ps, 7.5%; branch 1 at q = (1/3, 0, 1/3), ×2, 29 cm⁻¹, 4.8 km/s, 1.4 ps, 6.9%; branch 1 at q = (1/3, 0, 0), ×2, 2 cm⁻¹, 7.5 km/s, 2.2 ps, 6.2%; branch 2 at q = (0, 0, 1/3), ×2, 35 cm⁻¹, 5.8 km/s, 0.64 ps, 5.2%; branch 2 at q = (1/3, 1/5, 0), ×4, 41 cm⁻¹, 3.4 km/s, 0.81 ps, 2.5%; branch 1 at q = (0, 0, 1/3), ×2, 32 cm⁻¹, 2.1 km/s, 2.3 ps, 2.4%; branch 8 at q = (2/3, 1/5, 0), ×4, 83 cm⁻¹, 5.2 km/s, 0.41 ps, 2.4%; branch 4 at q = (2/3, 1/5, 1/3), ×4, 60 cm⁻¹, 4.1 km/s, 0.44 ps, 1.9%. The modes nearest Γ also stand for the longer waves that the mesh misses, so their shares, and those of the lowest frequencies, depend on the mesh. The four-phonon rates are sampled at random, so the lifetime and share of a mode that is scattered mostly that way can be far off.", "It would be 7% higher without four-phonon scattering, the same with one isotope of each element, and the same by relaxation times. Tunnelling between modes gives 97% of it, or 5.3 W/(m K), which is left out of the shares of the heat above. In grains of 100 nm, whose walls scatter every phonon, it is 5.44 W/(m K), or 100% as much. That includes 5.3 W/(m K) of tunnelling, which was calculated again with the walls' scattering added to the modes' widths. Of the heat in those grains, tunnelling aside, half is carried below 53 cm⁻¹ and nine tenths below 334, and the lowest three branches carry 51%. With tunnelling, the conductivity within such a grain is 3.73 W/(m K) along a, 3.54 along b and 9.02 along c. Tunnelling isn't calculated again for the mean values without four-phonon scattering and with one isotope of each element, but is held at 5.3 W/(m K).", "By the fitted force constants, the lowest optical mode at Γ is 45 cm⁻¹, with 68% of its kinetic energy on O (29% on O2 and 23% on O1) and 24% on C (11% on C1); and the lowest mode of the waves that double the cell, at the zone-boundary point q = (1, 0, 0), is 8 cm⁻¹, moving the atoms mostly along c, with 61% of its kinetic energy on O (21% on O1 and 20% on O2) and 27% on C (12% on C1). Under 40 cm⁻¹ the fit can be off by tens of cm⁻¹, and can hide a weak instability. A mode can be low because its atoms are heavy, so these shares needn't show which atom is held most loosely.", "At 600 K its phonons are strongly damped. Heat then also shifts their frequencies, which is left out, and can change the value by a third or more. The widths and the four-phonon share may be too high, and the conductivity too low, since the crystal has stiff bonds, with phonons up to 3586 cm⁻¹, and where such bonds swing, as in a molecular ion, this method can overstate four-phonon scattering. Hydrogen's zero-point motion is large, and its effect on the force constants is left out. In our test, r²SCAN gave LiH 1.5 times its measured conductivity, and NaH 3 times a pressed pellet's.", "In its harmonic spectrum, by frozen waves, a mode at Γ or on the zone's boundary is too soft, beside the calculation's noise, to be sure of its frequency or that it's real."]}, "run_times": {"this_property": ["Drawing of randomly displaced supercells: 11 s on 4 vCPUs (Intel Xeon).", "r²SCAN+rVV10 single point, 74 runs: from 5 s (180 atoms, 2 k-points) to 77 s (300 atoms, 6 k-points) on 16 vCPUs, summing to 24 min.", "r²SCAN DFPT permittivity and Born charges with their ground state (60 atoms, 32 k-points, further k-points of its own for the field's response): 41 s on 16 vCPUs (Intel Xeon).", "phono3py and FourPhonon, phonon Boltzmann transport with three-phonon scattering and randomly sampled four-phonon processes, after a fit of force constants to given forces (60 atoms, 90 three-phonon q-points): 31 min on 32 vCPUs (AMD EPYC).", "Together these used 23 vCPU-hours."]}}